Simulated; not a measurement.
{"formula": "CsRaVSe4", "space_group": "P2_1/m", "property": "relaxed structure and formation energy", "method": {"name": "r²SCAN+rVV10", "program": "dft", "known_error": "On compounds with a large volume per atom in our tests, it missed measured formation enthalpies by 0.06 eV per atom and volumes by 1.7% on average."}, "notes": ["DFT took every step of the relaxation. No distortion of lower symmetry was looked for, except any that an order of spins or orbitals brings, so the crystal may be unstable against one.", "The values with spin–orbit coupling rest on a further run, with no atom moved. All the others leave it out.", "The hull is built from a list of measured and predicted phases of these elements, in the same method. Most of those were relaxed by a learned potential and then loosely by DFT, which in a few left the potential's cell as it was.", "In our tests the cohesive energies of 22 transition metals missed by 0.4 eV per atom on average, and a compound carries its elements' errors in proportion.", "A label such as Se1 counts that element's sites, in the structure's order.", "The formation energy is relative to bcc Cs, bcc Ra, bcc V and trigonal Se.", "Our list of phases has no other structure of this formula, so none was compared.", "Nearly all the compounds of Ra from which the hull is built are copies of like elements' compounds, so a missing competing phase is likelier than usual.", "Radium has no stable isotope, so this crystal is radioactive.", "The gap in r²SCAN+rVV10 is typically 20 to 30% too narrow, by our tests."], "values": {"formation_energy_eV_per_atom": -1.469, "energy_above_hull_meV_per_atom": 0, "cohesive_energy_eV_per_atom": 4.07, "band_gap_eV": 1.34, "gap_is_direct": false, "least_direct_gap_eV": 1.45, "density_g_per_cm3": 5.13, "volume_Å3_per_atom": 33.53, "magnetic_order": "none", "formation_energy_with_spin_orbit_eV_per_atom": -1.468, "band_gap_with_spin_orbit_eV": 1.33, "least_direct_gap_with_spin_orbit_eV": 1.44, "dimensions_of_bonding": 3, "is_polar": false, "nearest_neighbours_Å": {"V–Se": 2.25, "Ra–Se": 3.35, "Cs–Se": 3.64}, "neighbours": {"Cs": "10 Se (8 at 3.64 to 3.83 and 2 at 4.31 Å) and 1 V at 4.23 Å [1 more Se at 4.83 Å]", "Ra": "9 Se at 3.35 to 3.65 Å", "V": "4 Se (1 at 2.25, 2 at 2.26 and 1 at 2.32 Å) [VSe₄ tetrahedron]", "Se1": "1 V at 2.32 Å, 4 Ra (1 at 3.36, 1 at 3.60 and 2 at 3.65 Å) and 1 Cs at 3.72 Å", "Se2": "1 V at 2.25 Å, 1 Ra at 3.35 Å and 3 Cs (2 at 3.64 and 1 at 3.74 Å)", "Se3": "1 V at 2.26 Å, 2 Ra at 3.43 and 3.59 Å and 3 Cs (1 at 3.70, 1 at 3.83 and 1 at 4.31 Å)"}, "shortest_distances_of_other_pairs_Å": {"Ra–V": 3.72}, "lowest_mixture_of_other_formulas": [{"formula": "RaVSe3", "space_group": "Cmc2_1", "share_of_atoms": 0.476, "formation_energy_eV_per_atom": -1.473, "structure_is_by_analogy": true}, {"formula": "Cs3VSe4", "space_group": "Pnma", "share_of_atoms": 0.381, "formation_energy_eV_per_atom": -1.328, "structure_is_from": "Alexandria"}, {"formula": "RaSe3", "space_group": "P-42_1m", "share_of_atoms": 0.095, "formation_energy_eV_per_atom": -1.217, "structure_is_by_analogy": true}, {"formula": "RaSe", "space_group": "Fm-3m", "share_of_atoms": 0.048, "formation_energy_eV_per_atom": -2.251, "structure_is_by_analogy": true}], "energy_above_that_mixture_meV_per_atom": -38}, "structure": {"cell": {"a": 6.888, "b": 7.154, "c": 10.141, "beta": 110.07}, "sites": [["Cs", "2e", 0.1539, 0.25, 0.404], ["Ra", "2e", 0.2823, 0.25, 0.974], ["V", "2e", 0.6608, 0.25, 0.7855], ["Se", "2e", 0.8267, 0.25, 0.0267], ["Se", "2e", 0.8865, 0.25, 0.6689], ["Se", "4f", 0.4537, 0.5039, 0.7282]], "relaxed_in": "r²SCAN+rVV10", "before_relaxation": {"source": "a guess, made by putting other elements into another crystal's structure, with its cell estimated from like compounds, by learned potentials and a fit to DFT's volumes", "space_group": "P2_1/m", "cell": {"a": 7.217, "b": 7.246, "c": 10.238, "beta": 108.15}, "sites": [["Cs", "2e", 0.2032, 0.25, 0.424], ["Ra", "2e", 0.2728, 0.25, 0.9623], ["V", "2e", 0.6866, 0.25, 0.8087], ["Se", "2e", 0.8508, 0.25, 0.0409], ["Se", "2e", 0.8962, 0.25, 0.6804], ["Se", "4f", 0.4842, 0.5015, 0.7599]]}}, "notes_on_the_results": {"notes": ["Through its 9 Se, Ra shares faces with 2 Ra and 1 V, edges with 2 Ra and 3 V, and corners with 4 Ra. Through its 4 Se, V shares a face with 1 Ra, and edges with 3 Ra. That count leaves out Cs.", "No moments survive from a start with parallel spins.", "The band gap is indirect, from the zone-boundary point k = (0.5, 0, −0.5) to a point near k = (0.14, 0, −0.21). The least direct gap lies at a point near k = (0.35, 0, −0.27). Here k is in the reciprocal axes of the conventional cell."]}, "run_times": {"relaxation_and_ground_state": ["r²SCAN+rVV10 single point, 2 runs (14 atoms): 37 s (90 k-points) and 51 s (24 k-points, spin-polarised) on 16 vCPUs (Intel Xeon).", "r²SCAN+rVV10 single point (14 atoms, 12 k-points): 31 s on 4 vCPUs (Intel Xeon).", "r²SCAN+rVV10 relaxation, 2 runs (14 atoms, 24 k-points): 38 s (2 steps) and 3.9 min (14 steps) on 16 vCPUs (Intel Xeon).", "r²SCAN+rVV10 single point with band energies, 3 runs (14 atoms, 24 k-points): from 23 s (bands at 42 k-points) to 41 s (bands at 77 k-points) on 16 vCPUs (Intel Xeon), summing to 87 s.", "r²SCAN+rVV10 single point with band energies (14 atoms, 24 k-points, bands at 10 k-points): 43 s on 4 vCPUs (Intel Xeon).", "r²SCAN+rVV10+SOC single point with band energies (14 atoms, 12 k-points, bands at 15 k-points): 2.0 min on 16 vCPUs (Intel Xeon).", "Together these used 2.6 vCPU-hours."]}}